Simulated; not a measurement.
{"formula": "HgCd4S5", "space_group": "R3m", "property": "large polarons", "method": {"name": "r²SCAN+rVV10, by Fröhlich's model and Feynman's solution of it, from the band masses, the Born charges and the vibrations at Γ, with the response to a field in r²SCAN", "program": "dft", "known_error": "In our tests on six simple semiconductors and halides, the electrons' coupling lay within 20% of the value that follows from measurements in five (listed by Devreese, arXiv:cond-mat/0004497) and was half of it in CuCl (whose measured phonon we took from memory), and holes, edges of d or f bands and compounds of Pb, Bi or Po weren't tested."}, "notes": ["Spin–orbit coupling is left out. Where the edge is made of the p, d or f levels of Hg, it can change a mass severalfold, and the other values change with the mass.", "Masses are in electron masses, at the polar phonons' energy from each band edge, and α is the Fröhlich coupling. The model leaves out short-range forces, which can trap a carrier whatever its α.", "The remaining notes are on the crystal's structure and ground state.", "Without spin–orbit coupling, a narrow gap in r²SCAN+rVV10 of a compound of Sb, Te, Hg or Tl can be too wide as well as too narrow."], "caution": "Some of these results are doubtful; see the notes after them.", "structure": {"cell": {"a": 4.145, "c": 50.699}, "sites": [["Hg", "3a", 0, 0, 0], ["Cd", "3a", 0, 0, 0.1997], ["Cd", "3a", 0, 0, 0.3999], ["Cd", "3a", 0, 0, 0.5994], ["Cd", "3a", 0, 0, 0.7998], ["S", "3a", 0, 0, 0.0503], ["S", "3a", 0, 0, 0.2497], ["S", "3a", 0, 0, 0.45], ["S", "3a", 0, 0, 0.6494], ["S", "3a", 0, 0, 0.8498]], "relaxed_in": "r²SCAN+rVV10", "starting_structure": "a calculated one from the Alexandria database"}, "values": {"electron_frohlich_coupling": null, "electron_polaron_binding_meV": null, "electron_polaron_mass_m_e": null, "hole_frohlich_coupling": null, "hole_polaron_binding_meV": null, "hole_polaron_mass_m_e": null, "mean_longitudinal_polar_phonon_meV": null}, "ground_state": {"method": "r²SCAN+rVV10", "program": "dft", "energy_above_hull_meV_per_atom": 12, "magnetic_order": "none"}, "notes_on_the_results": {"notes": ["A polar vibration is so soft that the coupling depends on small errors in the forces. The lowest polar one lies at 20 cm⁻¹, and its kinetic energy is 62% Hg, 26% Cd and 12% S.", "ε∞ is 6.20 and ε₀ is 11.0, and 1/ε∞ − 1/ε₀, as a mean over directions, is 0.0701. The longitudinal polar modes that screen most lie between 26 and 36 meV. Of all this, only ε∞ counts as a value.", "Electrons, at Γ: the conductivity mass is 0.12, and α uses ⟨√m⟩² = 0.12. Summed over the polar modes, α is 0.55, and with a mean phonon of 29 meV the length √(ħ/2mω) is 33.3 Å. The polaron is bound by 16.0 meV, and its mass is 0.13. None of these numbers for the electrons counts as a value, since they rest on that soft vibration.", "Holes, at Γ: the conductivity mass is 1.2, and α uses ⟨√m⟩² = 0.98, over 2 bands. Summed over the polar modes, α is 1.53, and with a mean phonon of 30 meV the length √(ħ/2mω) is 11.4 Å. The polaron is bound by 46.7 meV, and its mass is 1.8. With the band's anisotropy, the coupling is taken to add to the polaron's mass as α = 2.09 would in a round band. The bands' mixing, which is left out, would make the polaron heavier. By direction and band, the masses run from about 0.12 to 36 or more, so one mass stands for them only roughly. None of these numbers for the holes counts as a value, since they rest on that soft vibration.", "With so narrow a calculated gap, ε∞ and a light band's mass can be far off, and the polarons' values with them."]}, "run_times": {"this_property": ["r²SCAN+rVV10 finite-difference Γ-point phonons with their ground state (10 atoms, 121 k-points): 11 min on 16 vCPUs (Intel Xeon).", "r²SCAN DFPT permittivity and Born charges with their ground state (10 atoms, 121 k-points, 864-point k-mesh for the field's response in a reduced basis): 11 min on 16 vCPUs (Intel Xeon).", "r²SCAN+rVV10 single point with band energies (10 atoms, 121 k-points, bands at 56 k-points): 25 s on 16 vCPUs (Intel Xeon).", "Together these used 6.0 vCPU-hours."]}}